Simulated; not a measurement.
{"formula": "Ta2FePt9", "space_group": "P4/mmm", "property": "electric field gradients and quadrupole couplings", "method": {"name": "r²SCAN", "program": "dft", "known_error": "These runs use the DFT code's usual PAW data, as the ground state did."}, "notes": ["The gradients are for atoms at rest. Vzz is the tensor's principal value of largest size. A coupling is the size of eQVzz/h, for the isotope's tabulated quadrupole moment Q (Stone, IAEA, INDC(NDS)-0833, 2021). A site's number counts its element's sites in the structure's order.", "Spin–orbit coupling is left out, which can move the gradients at and beside Ta and Pt. In our tests it moved some heavy elements' by next to nothing, and Bi's in Bi₂Se₃ by over half.", "The remaining notes are on the crystal's structure and ground state.", "r²SCAN puts the magnetic metals Cr, Fe and Co too low in energy beside many of their compounds, so one that has been made can seem unstable, most of all where that element is among its competing phases.", "r²SCAN can give a metal moments that are too large, or that the real one lacks, and can choose the wrong order."], "caution": "Some of these results are doubtful; see the notes after them.", "structure": {"cell": {"a": 3.955, "c": 11.793}, "sites": [["Ta", "2g", 0, 0, 0.3248], ["Fe", "1a", 0, 0, 0], ["Pt", "1c", 0.5, 0.5, 0], ["Pt", "2e", 0, 0.5, 0.5], ["Pt", "2h", 0.5, 0.5, 0.3348], ["Pt", "4i", 0, 0.5, 0.1684]], "relaxed_in": "r²SCAN", "starting_structure": "a calculated one from the Alexandria database"}, "values": {"sites": {"Ta": {"Vzz_1e21_V_per_m2": 1.41, "asymmetry": 0.6, "isotope": "181Ta", "quadrupole_coupling_size_MHz": 108, "highest_NQR_line_MHz": 22.3}, "Fe": {"Vzz_1e21_V_per_m2": 13.4, "asymmetry": 0.1}, "Pt1": {"Vzz_1e21_V_per_m2": -8.76, "asymmetry": 0.16, "Vzz_axis": "along c"}, "Pt2": {"Vzz_1e21_V_per_m2": -7.87, "asymmetry": 0.25, "Vzz_axis": "at right angles to c"}, "Pt3": {"Vzz_1e21_V_per_m2": -7.69, "asymmetry": 0.08, "Vzz_axis": "along c"}, "Pt4": {"Vzz_1e21_V_per_m2": -9.26, "asymmetry": 0.03, "Vzz_axis": "at right angles to c"}}}, "ground_state": {"method": "r²SCAN", "program": "dft", "energy_above_hull_meV_per_atom": 37, "magnetic_order": "antiferromagnetic"}, "notes_on_the_results": {"notes": ["By Löwdin's projections in the DFT code, Pt1's d orbitals hold 9.09 electrons, and dxy + dx²−y² − (dxz + dyz)/2 − dz² is +0.04, with z along the axis of Vzz; Pt2's d orbitals hold 8.95 electrons, and dxy + dx²−y² − (dxz + dyz)/2 − dz² is −0.04, with z along the axis of Vzz; Pt4's d orbitals hold 8.97 electrons, and dxy + dx²−y² − (dxz + dyz)/2 − dz² is −0.03, with z along the axis of Vzz. These counts move charge from anions to cations, so they compare only between sites with like neighbours, and to about 0.03 electron. A positive imbalance makes Vzz more positive, but uneven p orbitals, which aren't counted, often outweigh it.", "The gradient at Pt1, Pt2, Pt3 and Pt4 is what is left of large parts that cancel.", "At Ta and Fe, a coarser mesh of k-points may change the gradient by up to a quarter, or by 0.04 × 10²¹ V/m² where it is small.", "We haven't compared a gradient at Pt1, Pt2, Pt3 and Pt4 with measurement, so the known error doesn't cover it.", "The gradients are those of the magnetic state, whose order, uneven filling of the orbitals or slight distortion can give a site a gradient or an asymmetry that the structure's symmetry forbids. Where it makes a site's atoms differ, the largest is given. Vzz runs from −7.87 to −7.53 at Pt2 and from −9.26 to −6.95 at Pt4. An NQR line leaves out the hyperfine field of that order, which would split it.", "The remaining notes are on the crystal's structure and ground state.", "In its magnetic order, a distortion strains the crystal by up to 0.4%, which is averaged out in the structure that is given.", "Spin–orbit coupling takes the ground state's density of states at the Fermi level from 0.15 to 0.19 per eV per atom."]}, "run_times": {"this_property": ["r²SCAN single point with electric field gradients (24 atoms, 528 k-points, spin-polarised): 7.0 min on 16 vCPUs (Intel Xeon).", "r²SCAN single point with electric field gradients on a coarser k-mesh as a check (24 atoms, 280 k-points, spin-polarised): 1.8 min on 16 vCPUs (Intel Xeon).", "r²SCAN single point (24 atoms, 280 k-points, spin-polarised): 55 s on 16 vCPUs (AMD EPYC).", "Together these used 2.6 vCPU-hours."]}}